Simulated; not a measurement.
{"material": "WB on Si(110)", "family": "metallic compounds on silicon and germanium", "design": {"semiconductor": "Si", "face": "(110)", "contact": "WB"}, "name": "WB on Si(110)", "semiconductor": "Si", "semiconductor_face": "(110)", "contact": "WB", "contact_structure": "relaxed from COD 9008954", "contact_space_group": "I4_1/amd", "spin": "none, so any magnetic order is left out", "terminating_element": null, "segregated_element": null, "method": "Periodic cells of alternating semiconductor and contact, each with two interfaces and its own orientation of the contact, which takes the strain. The learned potential PET-MAD chose each cell's endings and arrangement. Our DFT code then relaxed all but the semiconductor's middle in r²SCAN (PAW, 480 eV). A barrier joins r²SCAN's Fermi level to the bulk's HSE06 band edges through the electrostatic potential in that middle, with spin–orbit coupling in the valence edge. It and the interface energy are means of the cell's two interfaces. The interface energy is against the bulk semiconductor and the strained contact, whose strain energy is the learned potential's, at the chemical potentials given, which are in the middle of any range that is left free, and against the pure element for any added atoms. That with no reservoir has each cell at the potentials that favour it least, of those that the two crystals allow. A relaxation has settled once its forces are under 0.12 eV/Å and the next step promises under 0.03 eV, or once they are under 0.35 eV/Å and two steps have gained under 0.03 eV.", "check_against_measurements": {"summary": "This method failed its comparison with measurements on such contacts. Against published barriers of 12 compound contacts on Si and Ge, half of them sputtered nitrides and most with one reading, it was 0.30 eV off (root mean square). The difference between two contacts was 0.36 eV off, which is worse than the 0.26 eV of predicting none, and had the right sign in only 7 of 18 pairs that differ by 0.2 eV or more. Three of the nitrides, including the worst miss, had an amorphous layer at the interface, which the calculation lacks, but it fails without them too. SiGe and interface energies are unchecked. So these values are this method's, and aren't known to be a real contact's.", "properties": {}}, "notes": ["every interface is clean and at 0 K; the search lets the outer 3 to 4 Å of each crystal mix, which for a reactive metal can take up most or all of the contact, as that may be only 11 Å thick", "the search is short and can miss the lowest arrangement, and the barriers have no image lowering or band bending", "the k-mesh is shifted to leave out the zone's centre, so states at a band's very edge aren't sampled; a negative barrier means that the Fermi level lies in the band, and its size is rough", "VASP supplied the band edges' small steps from the k-mesh to the true extrema, and the spin–orbit shift"], "electron_barrier_eV": 0.46, "hole_barrier_eV": 0.66, "hse06_band_gap_eV": 1.12, "interface_energy_J_per_m2": 1.51, "interface_energy_with_no_reservoir_J_per_m2": 1.55, "values_are": "means over the cells", "cells_without_a_result": 0, "barrier_standard_error_eV": 0.08, "barrier_standard_error_is": "from the 0.14 eV by which such a contact's cells usually scatter", "chemical_potentials_against_the_elements_eV": {"Si": 0.0, "W": -0.38, "B": -0.38}, "cells": [{"contact_face": "(001)", "contact_strains_percent": [0.4, -5.4], "area_angstrom2": 83.7, "formula": "B52Si106W54", "electron_barrier_eV": 0.36, "hole_barrier_eV": 0.76, "interface_energy_J_per_m2": 1.55, "k_mesh": [4, 4, 1], "largest_force_eV_per_angstrom": 0.086, "relaxation_settled": true, "thickest_mixed_layer_angstrom": 0.0, "contact_atoms": 106, "contact_atoms_over_3.6_angstrom_from_the_semiconductors": 62, "structure_from_the_learned_potential": {"lattice_angstrom": [[7.693, 5.44, 0.0], [-7.693, 5.44, 0.0], [0.399, -2.141, 37.917]], "species": ["W", "W", "W", "W", "W", "W", "W", "W", "W", "B", "B", "B", "B", "B", "B", "B", "B", "B", "B", "B", "B", "B", "B", "B", "B", "B", "W", "W", "W", "W", "W", "W", "W", "W", "W", "Si", "Si", "Si", "Si", "Si", "Si", "Si", "Si", "Si", "Si", "Si", "Si", "Si", "Si", "Si", "Si", "Si", "Si", "Si", "Si", "Si", "Si", "Si", "Si", "Si", "Si", "Si", "Si", "Si", "Si", "Si", "Si", "Si", "Si", "Si", "Si", "Si", "Si", "Si", "Si", "Si", "Si", "Si", "Si", "Si", "Si", "Si", "Si", "Si", "Si", "Si", "Si", "Si", "Si", "Si", "Si", "Si", "Si", "Si", "Si", "Si", "Si", "Si", "Si", "Si", "Si", "Si", "Si", "Si", "Si", "Si", "Si", "Si", "Si", "Si", "Si", "Si", "Si", "Si", "Si", "Si", "Si", "Si", "Si", "Si", "Si", "Si", "Si", "Si", "Si", "Si", "Si", "Si", "Si", "Si", "Si", "Si", "Si", "Si", "Si", "Si", "Si", "Si", "Si", "Si", "Si", "W", "W", "W", "W", "W", "W", "W", "W", "W", "B", "B", "B", "B", "B", "B", "B", "B", "B", "B", "B", "B", "B", "B", "B", "B", "B", "W", "W", "W", "W", "W", "W", "W", "W", "W", "W", "W", "W", "W", "W", "W", "W", "W", "W", "B", "B", "B", "B", "B", "B", "B", "B", "B", "B", "B", "B", "B", "B", "B", "B", "B", "B", "W", "W", "W", "W", "W", "W", "W", "W", "W"], "cartesian_positions_angstrom": [[-4.382, 6.753, -15.878], [-0.96, 0.697, -15.876], [-1.787, 4.928, -15.879], [0.784, 3.118, -15.873], [-0.094, 7.344, -15.875], [1.607, 9.752, -15.873], [-3.49, 2.503, -15.872], [2.509, 5.51, -15.857], [5.004, 3.727, -15.856], [1.174, 1.005, -15.16], [-0.55, 9.457, -15.158], [-1.352, 2.812, -15.155], [-3.938, 4.619, -15.154], [2.057, 7.637, -15.15], [-2.248, 7.047, -15.149], [0.364, 5.232, -15.147], [4.599, 5.788, -15.099], [2.928, 3.451, -15.08], [0.301, 10.673, -14.167], [5.475, 7.013, -14.165], [2.051, 2.238, -14.154], [-3.096, 5.826, -14.158], [1.225, 6.429, -14.155], [-1.424, 8.26, -14.153], [-0.49, 4.029, -14.15], [-4.792, 3.411, -14.127], [-5.279, 5.539, -13.399], [3.372, 6.748, -13.388], [-0.95, 6.142, -13.375], [0.714, 8.553, -13.36], [-2.604, 3.712, -13.356], [-0.084, 1.92, -13.348], [5.893, 4.911, -13.334], [1.618, 4.337, -13.316], [-3.536, 7.906, -13.317], [3.771, 4.633, -11.894], [-3.196, 5.715, -11.882], [1.29, 6.555, -11.879], [-4.789, 3.412, -11.885], [0.292, 10.608, -11.859], [-2.181, 1.652, -11.856], [2.029, 2.222, -11.817], [-0.431, 4.165, -11.752], [-1.464, 8.107, -11.749], [3.8, 5.292, -9.607], [5.698, 6.689, -9.557], [0.083, 0.123, -9.555], [1.797, 6.518, -9.57], [-3.703, 5.729, -9.568], [1.982, 1.508, -9.552], [-0.166, 5.239, -9.528], [-1.738, 7.011, -9.531], [1.923, 8.144, -7.809], [-3.834, 4.102, -7.809], [-1.983, 2.677, -7.693], [0.074, 9.571, -7.693], [3.864, 4.053, -7.642], [1.925, 2.771, -7.616], [-0.072, 3.999, -7.595], [-1.84, 8.251, -7.598], [1.929, 6.828, -5.81], [-1.918, 6.795, -5.759], [-1.938, 1.343, -5.759], [1.944, 1.353, -5.752], [-3.844, 5.415, -5.808], [0.024, 0.021, -5.757], [-0.002, 5.453, -5.754], [3.836, 5.45, -5.757], [-3.846, 4.08, -3.846], [0.0, 9.519, -3.846], [0.0, 4.08, -3.846], [3.846, 4.08, -3.846], [-1.923, 8.159, -3.846], [1.923, 2.72, -3.846], [1.923, 8.159, -3.846], [-1.923, 2.72, -3.846], [-1.923, 6.8, -1.923], [1.923, 1.36, -1.923], [1.923, 6.8, -1.923], [-1.923, 1.36, -1.923], [-7.693, 5.44, -1.923], [3.846, 5.44, -1.923], [-3.846, 5.44, -1.923], [0.0, 5.44, -1.923], [0.0, 9.519, 0.0], [3.846, 4.08, 0.0], [-3.846, 4.08, 0.0], [0.0, 4.08, 0.0], [1.923, 2.72, 0.0], [-1.923, 2.72, 0.0], [-1.923, 8.159, 0.0], [1.923, 8.159, 0.0], [1.923, 1.36, 1.923], [-1.923, 1.36, 1.923], [-1.923, 6.8, 1.923], [1.923, 6.8, 1.923], [3.846, 5.44, 1.923], [0.0, 5.44, 1.923], [-7.693, 5.44, 1.923], [-3.846, 5.44, 1.923], [3.846, 4.08, 3.846], [0.0, 4.08, 3.846], [0.0, 9.519, 3.846], [-3.846, 4.08, 3.846], [-1.923, 2.72, 3.846], [1.923, 8.159, 3.846], [1.923, 2.72, 3.846], [-1.923, 8.159, 3.846], [-1.922, 1.347, 5.756], [1.934, 6.79, 5.759], [1.921, 1.384, 5.809], [-1.947, 6.778, 5.758], [0.015, 5.456, 5.76], [-3.867, 5.445, 5.753], [3.841, 5.412, 5.811], [-0.005, 0.005, 5.759], [-0.083, 9.428, 7.6], [-1.85, 2.801, 7.598], [-3.845, 4.029, 7.619], [1.906, 8.188, 7.644], [0.063, 4.124, 7.694], [-1.998, 8.11, 7.695], [3.846, 4.096, 7.81], [1.912, 2.696, 7.812], [-1.755, 1.558, 9.532], [-0.188, 10.662, 9.536], [-3.904, 5.293, 9.556], [3.972, 5.724, 9.569], [-5.916, 6.503, 9.57], [-2.005, 6.677, 9.557], [0.071, 5.55, 9.56], [1.969, 6.947, 9.609], [-0.458, 9.57, 11.754], [-1.492, 2.638, 11.754], [-3.948, 4.582, 11.821], [2.869, 3.403, 11.872], [0.266, 5.147, 11.859], [-2.212, 7.079, 11.861], [4.479, 5.684, 11.879], [1.282, 1.099, 11.883], [1.998, 7.61, 11.896], [4.147, 7.908, 13.32], [-6.085, 4.34, 13.32], [-0.126, 7.333, 13.336], [-1.843, 4.886, 13.349], [0.677, 3.094, 13.361], [5.05, 3.693, 13.364], [6.714, 6.106, 13.374], [2.395, 5.497, 13.389], [-4.342, 6.708, 13.401], [2.868, 3.393, 14.125], [-1.434, 2.774, 14.152], [-0.5, 9.422, 14.153], [4.544, 5.814, 14.157], [1.172, 0.977, 14.158], [-3.975, 4.566, 14.156], [0.294, 5.229, 14.166], [-2.225, 7.009, 14.17], [2.841, 8.789, 15.079], [1.173, 6.452, 15.1], [0.325, 10.634, 15.148], [5.407, 7.01, 15.149], [3.714, 4.606, 15.151], [2.017, 2.184, 15.154], [-0.569, 3.989, 15.156], [-1.372, 8.225, 15.16], [-3.096, 5.798, 15.16], [0.768, 8.514, 15.861], [3.263, 6.733, 15.863], [1.57, 4.299, 15.876], [-2.705, 3.684, 15.875], [5.868, 4.898, 15.878], [-3.528, 7.93, 15.877], [-0.132, 1.874, 15.881], [-0.96, 6.104, 15.879], [-5.231, 5.49, 15.882], [5.43, 7.018, 17.711], [-0.55, 3.994, 17.716], [1.161, 6.408, 17.718], [0.312, 10.64, 17.706], [2.017, 2.182, 17.705], [3.722, 4.602, 17.706], [2.873, 8.828, 17.719], [-3.109, 5.806, 17.714], [-1.397, 8.223, 17.71], [-0.122, 1.877, 18.435], [1.588, 4.294, 18.442], [3.295, 6.713, 18.438], [-5.248, 5.505, 18.435], [-3.538, 7.926, 18.432], [5.863, 4.902, 18.429], [-2.686, 3.691, 18.445], [-0.976, 6.108, 18.445], [0.736, 8.524, 18.434], [-1.4, 2.785, 19.482], [0.308, 5.2, 19.488], [2.015, 7.616, 19.485], [1.164, 0.972, 19.472], [2.876, 3.389, 19.478], [4.583, 5.808, 19.475], [-3.967, 4.597, 19.483], [-2.258, 7.018, 19.483], [-0.546, 9.433, 19.472], [6.722, 6.107, 20.203], [0.742, 3.083, 20.208], [2.45, 5.499, 20.214], [1.588, 9.735, 20.205], [-4.393, 6.713, 20.2], [5.012, 3.693, 20.201], [4.155, 7.92, 20.214], [-1.832, 4.901, 20.213], [-0.124, 7.318, 20.21]]}, "structure_relaxed_in_r2scan": {"lattice_angstrom": [[7.693, 5.44, 0.0], [-7.693, 5.44, 0.0], [0.404, -2.129, 37.826]], "species": ["W", "W", "W", "W", "W", "W", "W", "W", "W", "B", "B", "B", "B", "B", "B", "B", "B", "B", "B", "B", "B", "B", "B", "B", "B", "B", "W", "W", "W", "W", "W", "W", "W", "W", "W", "Si", "Si", "Si", "Si", "Si", "Si", "Si", "Si", "Si", "Si", "Si", "Si", "Si", "Si", "Si", "Si", "Si", "Si", "Si", "Si", "Si", "Si", "Si", "Si", "Si", "Si", "Si", "Si", "Si", "Si", "Si", "Si", "Si", "Si", "Si", "Si", "Si", "Si", "Si", "Si", "Si", "Si", "Si", "Si", "Si", "Si", "Si", "Si", "Si", "Si", "Si", "Si", "Si", "Si", "Si", "Si", "Si", "Si", "Si", "Si", "Si", "Si", "Si", "Si", "Si", "Si", "Si", "Si", "Si", "Si", "Si", "Si", "Si", "Si", "Si", "Si", "Si", "Si", "Si", "Si", "Si", "Si", "Si", "Si", "Si", "Si", "Si", "Si", "Si", "Si", "Si", "Si", "Si", "Si", "Si", "Si", "Si", "Si", "Si", "Si", "Si", "Si", "Si", "Si", "Si", "Si", "W", "W", "W", "W", "W", "W", "W", "W", "W", "B", "B", "B", "B", "B", "B", "B", "B", "B", "B", "B", "B", "B", "B", "B", "B", "B", "W", "W", "W", "W", "W", "W", "W", "W", "W", "W", "W", "W", "W", "W", "W", "W", "W", "W", "B", "B", "B", "B", "B", "B", "B", "B", "B", "B", "B", "B", "B", "B", "B", "B", "B", "B", "W", "W", "W", "W", "W", "W", "W", "W", "W"], "cartesian_positions_angstrom": [[-4.374, 6.756, -15.849], [-0.967, 0.679, -15.862], [-1.797, 4.92, -15.86], [0.78, 3.115, -15.85], [-0.099, 7.338, -15.852], [1.606, 9.75, -15.864], [-3.506, 2.486, -15.852], [2.506, 5.496, -15.83], [5.003, 3.726, -15.826], [1.172, 1.004, -15.139], [-0.543, 9.454, -15.138], [-1.36, 2.799, -15.138], [-3.948, 4.61, -15.13], [2.054, 7.64, -15.138], [-2.243, 7.037, -15.138], [0.341, 5.221, -15.135], [4.587, 5.77, -15.058], [2.932, 3.454, -15.037], [0.305, 10.669, -14.135], [5.47, 7.009, -14.134], [2.049, 2.22, -14.114], [-3.092, 5.824, -14.136], [1.217, 6.416, -14.139], [-1.414, 8.253, -14.117], [-0.505, 4.018, -14.114], [-4.798, 3.405, -14.093], [-5.272, 5.523, -13.386], [3.353, 6.75, -13.384], [-0.952, 6.134, -13.348], [0.738, 8.541, -13.367], [-2.623, 3.709, -13.362], [-0.092, 1.913, -13.332], [5.891, 4.901, -13.311], [1.608, 4.333, -13.318], [-3.525, 7.902, -13.32], [3.751, 4.595, -11.873], [-3.221, 5.684, -11.868], [1.293, 6.555, -11.861], [-4.78, 3.398, -11.667], [0.306, 10.54, -11.838], [-2.267, 1.671, -11.832], [2.073, 2.29, -11.79], [-0.433, 4.14, -11.73], [-1.448, 8.15, -11.722], [3.792, 5.282, -9.606], [5.695, 6.69, -9.555], [0.076, 0.116, -9.557], [1.79, 6.523, -9.571], [-3.699, 5.719, -9.574], [1.984, 1.505, -9.562], [-0.176, 5.229, -9.541], [-1.735, 7.027, -9.546], [1.919, 8.142, -7.811], [-3.832, 4.104, -7.809], [-1.986, 2.675, -7.683], [0.068, 9.566, -7.686], [3.859, 4.044, -7.64], [1.915, 2.768, -7.62], [-0.078, 4.0, -7.596], [-1.845, 8.246, -7.597], [1.931, 6.829, -5.812], [-1.921, 6.79, -5.758], [-1.943, 1.338, -5.756], [1.939, 1.354, -5.752], [-3.849, 5.414, -5.81], [0.022, 0.023, -5.758], [0.001, 5.454, -5.756], [3.833, 5.445, -5.758], [-3.846, 4.08, -3.846], [0.0, 9.519, -3.846], [0.0, 4.08, -3.846], [3.846, 4.08, -3.846], [-1.923, 8.159, -3.846], [1.923, 2.72, -3.846], [1.923, 8.159, -3.846], [-1.923, 2.72, -3.846], [-1.923, 6.8, -1.923], [1.923, 1.36, -1.923], [1.923, 6.8, -1.923], [-1.923, 1.36, -1.923], [-7.693, 5.44, -1.923], [3.846, 5.44, -1.923], [-3.846, 5.44, -1.923], [0.0, 5.44, -1.923], [0.0, 9.519, 0.0], [3.846, 4.08, 0.0], [-3.846, 4.08, 0.0], [0.0, 4.08, 0.0], [1.923, 2.72, 0.0], [-1.923, 2.72, 0.0], [-1.923, 8.159, 0.0], [1.923, 8.159, 0.0], [1.923, 1.36, 1.923], [-1.923, 1.36, 1.923], [-1.923, 6.8, 1.923], [1.923, 6.8, 1.923], [3.846, 5.44, 1.923], [0.0, 5.44, 1.923], [-7.693, 5.44, 1.923], [-3.846, 5.44, 1.923], [3.846, 4.08, 3.846], [0.0, 4.08, 3.846], [0.0, 9.519, 3.846], [-3.846, 4.08, 3.846], [-1.923, 2.72, 3.846], [1.923, 8.159, 3.846], [1.923, 2.72, 3.846], [-1.923, 8.159, 3.846], [-1.925, 1.347, 5.757], [1.935, 6.796, 5.76], [1.926, 1.386, 5.811], [-1.946, 6.778, 5.759], [0.019, 5.462, 5.757], [-3.862, 5.446, 5.752], [3.838, 5.413, 5.811], [-0.002, 0.011, 5.757], [-0.078, 9.435, 7.598], [-1.846, 2.802, 7.597], [-3.838, 4.035, 7.622], [1.911, 8.198, 7.641], [0.063, 4.127, 7.685], [-1.992, 8.116, 7.687], [3.85, 4.1, 7.812], [1.909, 2.698, 7.809], [-1.748, 1.573, 9.542], [-0.188, 10.655, 9.547], [-3.907, 5.298, 9.563], [3.979, 5.718, 9.573], [-5.917, 6.522, 9.575], [-1.999, 6.687, 9.559], [0.074, 5.552, 9.557], [1.978, 6.96, 9.607], [-0.475, 9.532, 11.724], [-1.49, 2.661, 11.733], [-3.997, 4.512, 11.793], [2.856, 3.405, 11.664], [0.344, 5.13, 11.834], [-2.229, 7.142, 11.84], [4.476, 5.686, 11.864], [1.299, 1.12, 11.869], [2.019, 7.646, 11.875], [4.161, 7.909, 13.321], [-6.092, 4.34, 13.322], [-0.121, 7.34, 13.314], [-1.831, 4.889, 13.335], [0.7, 3.092, 13.365], [5.031, 3.7, 13.37], [6.722, 6.107, 13.351], [2.416, 5.491, 13.387], [-4.344, 6.718, 13.389], [2.874, 3.397, 14.096], [-1.418, 2.784, 14.117], [-0.509, 9.428, 14.12], [4.553, 5.826, 14.142], [1.169, 0.978, 14.139], [-3.972, 4.582, 14.117], [0.3, 5.233, 14.137], [-2.228, 7.012, 14.138], [2.838, 8.788, 15.04], [1.183, 6.472, 15.062], [0.319, 10.643, 15.141], [5.428, 7.02, 15.139], [3.715, 4.601, 15.141], [2.024, 2.191, 15.134], [-0.564, 4.003, 15.141], [-1.38, 8.227, 15.141], [-3.095, 5.797, 15.142], [0.766, 8.515, 15.829], [3.264, 6.745, 15.833], [1.583, 4.316, 15.856], [-2.703, 3.686, 15.853], [5.868, 4.903, 15.855], [-3.529, 7.931, 15.868], [-0.127, 1.882, 15.863], [-0.956, 6.122, 15.865], [-5.242, 5.485, 15.853], [5.429, 7.027, 17.663], [-0.548, 4.0, 17.672], [1.164, 6.412, 17.671], [0.317, 10.64, 17.655], [2.015, 2.185, 17.66], [3.721, 4.613, 17.66], [2.874, 8.835, 17.671], [-3.109, 5.809, 17.668], [-1.392, 8.225, 17.662], [-0.121, 1.88, 18.386], [1.591, 4.296, 18.394], [3.293, 6.723, 18.397], [-5.247, 5.51, 18.387], [-3.536, 7.931, 18.383], [5.866, 4.907, 18.383], [-2.68, 3.696, 18.398], [-0.977, 6.114, 18.394], [0.742, 8.528, 18.397], [-1.398, 2.793, 19.444], [0.308, 5.205, 19.447], [2.017, 7.62, 19.447], [1.161, 0.976, 19.433], [2.88, 3.389, 19.433], [4.582, 5.816, 19.437], [-3.965, 4.602, 19.443], [-2.261, 7.024, 19.433], [-0.542, 9.438, 19.436], [6.722, 6.112, 20.158], [0.745, 3.085, 20.167], [2.453, 5.499, 20.17], [1.59, 9.743, 20.162], [-4.393, 6.717, 20.159], [5.01, 3.7, 20.159], [4.159, 7.927, 20.17], [-1.836, 4.912, 20.175], [-0.127, 7.327, 20.168]]}}, {"contact_face": "(001)", "contact_strains_percent": [6.5, 0.4], "area_angstrom2": 62.8, "formula": "B60Si78W60", "electron_barrier_eV": 0.59, "hole_barrier_eV": 0.53, "interface_energy_J_per_m2": 1.59, "k_mesh": [4, 4, 1], "largest_force_eV_per_angstrom": 0.051, "relaxation_settled": true, "thickest_mixed_layer_angstrom": 0.0, "contact_atoms": 120, "contact_atoms_over_3.6_angstrom_from_the_semiconductors": 86, "structure_from_the_learned_potential": {"lattice_angstrom": [[3.846, 5.44, 0.0], [-7.693, 5.44, 0.0], [-0.656, -3.631, 45.781]], "species": ["W", "W", "W", "W", "W", "W", "B", "B", "B", "B", "B", "B", "B", "B", "B", "B", "B", "B", "W", "W", "W", "W", "W", "W", "Si", "Si", "Si", "Si", "Si", "Si", "Si", "Si", "Si", "Si", "Si", "Si", "Si", "Si", "Si", "Si", "Si", "Si", "Si", "Si", "Si", "Si", "Si", "Si", "Si", "Si", "Si", "Si", "Si", "Si", "Si", "Si", "Si", "Si", "Si", "Si", "Si", "Si", "Si", "Si", "Si", "Si", "Si", "Si", "Si", "Si", "Si", "Si", "Si", "Si", "Si", "Si", "Si", "Si", "Si", "Si", "Si", "Si", "Si", "Si", "Si", "Si", "Si", "Si", "Si", "Si", "Si", "Si", "Si", "Si", "Si", "Si", "Si", "Si", "Si", "Si", "Si", "Si", "W", "W", "W", "W", "W", "W", "B", "B", "B", "B", "B", "B", "B", "B", "B", "B", "B", "B", "W", "W", "W", "W", "W", "W", "W", "W", "W", "W", "W", "W", "B", "B", "B", "B", "B", "B", "B", "B", "B", "B", "B", "B", "W", "W", "W", "W", "W", "W", "W", "W", "W", "W", "W", "W", "B", "B", "B", "B", "B", "B", "B", "B", "B", "B", "B", "B", "W", "W", "W", "W", "W", "W", "W", "W", "W", "W", "W", "W", "B", "B", "B", "B", "B", "B", "B", "B", "B", "B", "B", "B", "W", "W", "W", "W", "W", "W"], "cartesian_positions_angstrom": [[-4.484, 9.315, -15.843], [-1.262, 2.947, -15.842], [0.671, 5.676, -15.84], [-6.418, 6.586, -15.841], [-1.926, 7.48, -15.826], [-3.822, 4.782, -15.826], [-2.23, 9.738, -15.141], [0.971, 3.41, -15.144], [-3.521, 2.522, -15.141], [-1.591, 5.236, -15.134], [-4.16, 7.023, -15.134], [-0.952, 0.69, -15.128], [-0.305, 4.326, -14.18], [-5.442, 7.934, -14.181], [-3.517, 10.657, -14.172], [-2.231, 1.601, -14.172], [-0.951, 8.849, -14.119], [-2.874, 6.129, -14.061], [-0.598, 6.598, -13.44], [-5.15, 5.662, -13.437], [-2.51, 3.882, -13.418], [-3.236, 8.378, -13.418], [1.927, 4.745, -13.402], [0.02, 2.077, -13.402], [-2.285, 1.744, -11.986], [-3.461, 10.515, -11.985], [-0.333, 4.422, -11.932], [-5.412, 7.832, -11.932], [-1.656, 7.915, -11.446], [-4.097, 4.343, -11.448], [1.841, 6.668, -9.682], [0.102, 0.148, -9.68], [-0.064, 5.26, -9.641], [-5.688, 6.996, -9.64], [-1.891, 6.724, -9.48], [-3.865, 5.527, -9.478], [-1.968, 2.662, -7.759], [-3.785, 9.59, -7.76], [-1.909, 8.169, -7.649], [-3.847, 4.079, -7.648], [1.972, 2.809, -7.689], [-0.033, 4.004, -7.691], [-1.923, 6.8, -5.747], [-5.744, 6.827, -5.788], [-1.936, 1.342, -5.794], [-3.839, 5.444, -5.745], [0.021, 0.024, -5.791], [-0.018, 5.418, -5.786], [-3.846, 4.08, -3.846], [-3.846, 9.519, -3.846], [0.0, 4.08, -3.846], [-1.923, 8.159, -3.846], [1.923, 2.72, -3.846], [-1.923, 2.72, -3.846], [-1.923, 6.8, -1.923], [-5.77, 6.8, -1.923], [-1.923, 1.36, -1.923], [-3.846, 5.44, -1.923], [0.0, 0.0, -1.923], [0.0, 5.44, -1.923], [-3.846, 4.08, 0.0], [-3.846, 9.519, 0.0], [0.0, 4.08, 0.0], [-1.923, 8.159, 0.0], [1.923, 2.72, 0.0], [-1.923, 2.72, 0.0], [-1.923, 6.8, 1.923], [-5.77, 6.8, 1.923], [-1.923, 1.36, 1.923], [-3.846, 5.44, 1.923], [0.0, 0.0, 1.923], [0.0, 5.44, 1.923], [-3.846, 4.08, 3.846], [-3.846, 9.519, 3.846], [0.0, 4.08, 3.846], [-1.923, 8.159, 3.846], [1.923, 2.72, 3.846], [-1.923, 2.72, 3.846], [-1.931, 6.795, 5.744], [-5.752, 6.821, 5.784], [-1.944, 1.338, 5.791], [-3.847, 5.44, 5.746], [0.013, 0.018, 5.792], [-0.026, 5.414, 5.786], [-0.048, 3.992, 7.686], [1.957, 2.799, 7.686], [-3.861, 4.069, 7.646], [-1.923, 8.16, 7.647], [-3.8, 9.578, 7.756], [-1.983, 2.652, 7.757], [-3.882, 5.514, 9.476], [-1.907, 6.71, 9.475], [-0.082, 5.245, 9.639], [-5.706, 6.98, 9.636], [0.083, 0.134, 9.678], [1.823, 6.652, 9.676], [-1.673, 7.896, 11.445], [-4.114, 4.328, 11.447], [-5.435, 7.814, 11.928], [-0.348, 4.404, 11.928], [-3.483, 10.494, 11.981], [-2.309, 1.73, 11.983], [-0.0, 2.061, 13.396], [1.904, 4.73, 13.397], [-3.26, 8.364, 13.416], [-2.531, 3.866, 13.418], [-5.17, 5.648, 13.435], [-0.619, 6.582, 13.437], [-2.896, 6.114, 14.057], [-0.972, 8.834, 14.119], [-3.537, 10.643, 14.165], [-2.251, 1.587, 14.166], [-5.464, 7.92, 14.178], [-0.325, 4.311, 14.178], [-0.971, 0.676, 15.121], [-4.18, 7.01, 15.132], [-2.248, 9.723, 15.137], [-1.608, 5.22, 15.133], [-3.54, 2.508, 15.138], [0.952, 3.395, 15.142], [-3.839, 4.769, 15.824], [-1.945, 7.464, 15.825], [-6.439, 6.568, 15.838], [0.655, 5.664, 15.838], [-4.501, 9.304, 15.841], [-1.281, 2.928, 15.841], [-0.968, 0.677, 17.579], [-6.098, 4.305, 17.57], [-3.532, 2.488, 17.57], [0.955, 3.397, 17.581], [-4.178, 7.024, 17.572], [-1.605, 5.208, 17.572], [-4.494, 9.287, 18.236], [-1.933, 7.474, 18.226], [0.634, 5.661, 18.236], [-6.419, 6.567, 18.236], [-3.853, 4.754, 18.226], [-1.291, 2.941, 18.236], [-7.377, 5.21, 19.297], [-4.814, 3.398, 19.288], [-2.252, 1.586, 19.297], [-5.455, 7.931, 19.298], [-2.891, 6.118, 19.289], [-0.326, 4.305, 19.298], [1.918, 4.76, 19.957], [-3.211, 8.383, 19.952], [-0.649, 6.573, 19.952], [-0.008, 2.037, 19.957], [-5.134, 5.663, 19.952], [-2.572, 3.853, 19.952], [-7.377, 5.214, 21.704], [-4.813, 3.401, 21.702], [-2.25, 1.589, 21.704], [-5.454, 7.934, 21.704], [-2.89, 6.121, 21.702], [-0.327, 4.308, 21.704], [1.916, 4.76, 22.369], [-3.212, 8.386, 22.368], [-0.648, 6.573, 22.369], [-0.007, 2.04, 22.369], [-5.135, 5.666, 22.368], [-2.572, 3.854, 22.369], [-4.493, 9.293, 23.409], [-1.929, 7.48, 23.41], [0.635, 5.667, 23.411], [-6.416, 6.573, 23.41], [-3.852, 4.76, 23.41], [-1.289, 2.947, 23.411], [-0.967, 0.681, 24.076], [-6.094, 4.306, 24.075], [-3.531, 2.494, 24.077], [0.956, 3.401, 24.075], [-4.17, 7.026, 24.075], [-1.608, 5.214, 24.077], [0.635, 5.669, 25.828], [-4.493, 9.293, 25.823], [-1.926, 7.48, 25.828], [-1.288, 2.95, 25.828], [-6.414, 6.576, 25.823], [-3.85, 4.76, 25.828], [0.954, 3.401, 26.48], [-4.171, 7.024, 26.48], [-1.608, 5.212, 26.489], [-0.967, 0.68, 26.479], [-6.096, 4.306, 26.479], [-3.531, 2.493, 26.487], [1.919, 4.764, 27.541], [-3.209, 8.39, 27.541], [-0.643, 6.577, 27.551], [-0.003, 2.044, 27.542], [-5.131, 5.67, 27.541], [-2.569, 3.857, 27.551], [-0.323, 4.308, 28.21], [-5.452, 7.937, 28.201], [-2.889, 6.126, 28.21], [-2.243, 1.589, 28.208], [-7.376, 5.217, 28.199], [-4.815, 3.405, 28.208]]}, "structure_relaxed_in_r2scan": {"lattice_angstrom": [[3.846, 5.44, 0.0], [-7.693, 5.44, 0.0], [-0.647, -3.629, 45.696]], "species": ["W", "W", "W", "W", "W", "W", "B", "B", "B", "B", "B", "B", "B", "B", "B", "B", "B", "B", "W", "W", "W", "W", "W", "W", "Si", "Si", "Si", "Si", "Si", "Si", "Si", "Si", "Si", "Si", "Si", "Si", "Si", "Si", "Si", "Si", "Si", "Si", "Si", "Si", "Si", "Si", "Si", "Si", "Si", "Si", "Si", "Si", "Si", "Si", "Si", "Si", "Si", "Si", "Si", "Si", "Si", "Si", "Si", "Si", "Si", "Si", "Si", "Si", "Si", "Si", "Si", "Si", "Si", "Si", "Si", "Si", "Si", "Si", "Si", "Si", "Si", "Si", "Si", "Si", "Si", "Si", "Si", "Si", "Si", "Si", "Si", "Si", "Si", "Si", "Si", "Si", "Si", "Si", "Si", "Si", "Si", "Si", "W", "W", "W", "W", "W", "W", "B", "B", "B", "B", "B", "B", "B", "B", "B", "B", "B", "B", "W", "W", "W", "W", "W", "W", "W", "W", "W", "W", "W", "W", "B", "B", "B", "B", "B", "B", "B", "B", "B", "B", "B", "B", "W", "W", "W", "W", "W", "W", "W", "W", "W", "W", "W", "W", "B", "B", "B", "B", "B", "B", "B", "B", "B", "B", "B", "B", "W", "W", "W", "W", "W", "W", "W", "W", "W", "W", "W", "W", "B", "B", "B", "B", "B", "B", "B", "B", "B", "B", "B", "B", "W", "W", "W", "W", "W", "W"], "cartesian_positions_angstrom": [[-4.479, 9.326, -15.786], [-1.286, 2.917, -15.786], [0.679, 5.675, -15.782], [-6.446, 6.564, -15.782], [-1.923, 7.495, -15.773], [-3.843, 4.746, -15.773], [-2.237, 9.737, -15.085], [0.964, 3.4, -15.102], [-3.529, 2.504, -15.086], [-1.597, 5.223, -15.102], [-4.17, 7.018, -15.106], [-0.96, 0.682, -15.057], [-0.326, 4.316, -14.138], [-5.44, 7.926, -14.139], [-3.52, 10.649, -14.095], [-2.247, 1.592, -14.096], [-0.96, 8.84, -14.094], [-2.884, 6.12, -14.072], [-0.616, 6.546, -13.401], [-5.152, 5.698, -13.4], [-2.517, 3.88, -13.38], [-3.254, 8.357, -13.38], [1.922, 4.718, -13.347], [0.005, 2.083, -13.348], [-2.305, 1.736, -11.93], [-3.452, 10.499, -11.93], [-0.332, 4.369, -11.869], [-5.435, 7.872, -11.867], [-1.651, 7.902, -11.432], [-4.118, 4.337, -11.432], [1.832, 6.65, -9.646], [0.094, 0.147, -9.647], [-0.064, 5.237, -9.613], [-5.705, 7.002, -9.612], [-1.893, 6.715, -9.472], [-3.877, 5.524, -9.471], [-1.98, 2.662, -7.743], [-3.789, 9.574, -7.744], [-1.913, 8.159, -7.643], [-3.856, 4.078, -7.644], [1.964, 2.807, -7.659], [-0.04, 3.991, -7.66], [-1.927, 6.796, -5.742], [-5.747, 6.82, -5.775], [-1.94, 1.338, -5.789], [-3.843, 5.442, -5.743], [0.017, 0.02, -5.791], [-0.022, 5.418, -5.777], [-3.846, 4.08, -3.846], [-3.846, 9.519, -3.846], [0.0, 4.08, -3.846], [-1.923, 8.159, -3.846], [1.923, 2.72, -3.846], [-1.923, 2.72, -3.846], [-1.923, 6.8, -1.923], [-5.77, 6.8, -1.923], [-1.923, 1.36, -1.923], [-3.846, 5.44, -1.923], [0.0, 0.0, -1.923], [0.0, 5.44, -1.923], [-3.846, 4.08, 0.0], [-3.846, 9.519, 0.0], [0.0, 4.08, 0.0], [-1.923, 8.159, 0.0], [1.923, 2.72, 0.0], [-1.923, 2.72, 0.0], [-1.923, 6.8, 1.923], [-5.77, 6.8, 1.923], [-1.923, 1.36, 1.923], [-3.846, 5.44, 1.923], [0.0, 0.0, 1.923], [0.0, 5.44, 1.923], [-3.846, 4.08, 3.846], [-3.846, 9.519, 3.846], [0.0, 4.08, 3.846], [-1.923, 8.159, 3.846], [1.923, 2.72, 3.846], [-1.923, 2.72, 3.846], [-1.929, 6.798, 5.746], [-5.747, 6.821, 5.779], [-1.94, 1.338, 5.793], [-3.844, 5.441, 5.747], [0.017, 0.02, 5.794], [-0.025, 5.419, 5.779], [-0.04, 3.993, 7.666], [1.962, 2.805, 7.668], [-3.857, 4.078, 7.651], [-1.916, 8.159, 7.652], [-3.793, 9.575, 7.75], [-1.98, 2.663, 7.75], [-3.879, 5.522, 9.482], [-1.895, 6.715, 9.483], [-0.065, 5.237, 9.622], [-5.707, 7.001, 9.624], [0.092, 0.147, 9.657], [1.83, 6.651, 9.658], [-1.655, 7.901, 11.446], [-4.121, 4.337, 11.446], [-5.44, 7.868, 11.883], [-0.337, 4.368, 11.882], [-3.467, 10.503, 11.944], [-2.319, 1.74, 11.944], [-0.002, 2.081, 13.363], [1.916, 4.717, 13.364], [-3.255, 8.359, 13.396], [-2.519, 3.881, 13.396], [-5.157, 5.692, 13.417], [-0.62, 6.542, 13.416], [-2.888, 6.119, 14.087], [-0.966, 8.839, 14.11], [-3.525, 10.647, 14.112], [-2.252, 1.59, 14.111], [-5.446, 7.924, 14.153], [-0.332, 4.314, 14.154], [-0.966, 0.679, 15.074], [-4.176, 7.016, 15.118], [-2.243, 9.735, 15.103], [-1.602, 5.221, 15.121], [-3.535, 2.502, 15.102], [0.957, 3.4, 15.118], [-3.848, 4.745, 15.79], [-1.93, 7.492, 15.79], [-6.451, 6.564, 15.799], [0.674, 5.676, 15.799], [-4.486, 9.322, 15.803], [-1.292, 2.913, 15.802], [-0.966, 0.677, 17.534], [-6.082, 4.327, 17.535], [-3.541, 2.473, 17.533], [0.959, 3.401, 17.524], [-4.184, 7.016, 17.526], [-1.596, 5.219, 17.527], [-4.484, 9.286, 18.215], [-1.939, 7.479, 18.202], [0.636, 5.662, 18.219], [-6.416, 6.577, 18.219], [-3.839, 4.759, 18.203], [-1.293, 2.95, 18.214], [-7.377, 5.213, 19.271], [-4.813, 3.399, 19.258], [-2.247, 1.584, 19.27], [-5.451, 7.934, 19.258], [-2.888, 6.118, 19.254], [-0.328, 4.305, 19.261], [1.914, 4.752, 19.935], [-3.207, 8.383, 19.934], [-0.648, 6.574, 19.935], [-0.001, 2.048, 19.934], [-5.128, 5.666, 19.937], [-2.572, 3.85, 19.933], [-7.381, 5.217, 21.679], [-4.816, 3.4, 21.676], [-2.241, 1.581, 21.678], [-5.452, 7.931, 21.677], [-2.886, 6.117, 21.677], [-0.328, 4.306, 21.679], [1.917, 4.756, 22.34], [-3.21, 8.386, 22.337], [-0.643, 6.574, 22.341], [-0.002, 2.042, 22.339], [-5.132, 5.666, 22.339], [-2.571, 3.85, 22.34], [-4.49, 9.295, 23.375], [-1.93, 7.477, 23.374], [0.638, 5.665, 23.378], [-6.417, 6.569, 23.376], [-3.848, 4.761, 23.375], [-1.287, 2.945, 23.376], [-0.967, 0.68, 24.037], [-6.091, 4.305, 24.036], [-3.534, 2.494, 24.037], [0.961, 3.394, 24.036], [-4.178, 7.03, 24.037], [-1.603, 5.21, 24.039], [0.635, 5.668, 25.781], [-4.487, 9.298, 25.779], [-1.925, 7.477, 25.779], [-1.291, 2.945, 25.777], [-6.418, 6.563, 25.78], [-3.847, 4.761, 25.781], [0.958, 3.398, 26.443], [-4.172, 7.027, 26.444], [-1.606, 5.212, 26.456], [-0.968, 0.678, 26.456], [-6.091, 4.306, 26.454], [-3.531, 2.493, 26.46], [1.912, 4.764, 27.5], [-3.209, 8.389, 27.496], [-0.633, 6.572, 27.512], [-0.003, 2.034, 27.495], [-5.126, 5.661, 27.5], [-2.58, 3.852, 27.511], [-0.338, 4.284, 28.178], [-5.453, 7.933, 28.179], [-2.878, 6.138, 28.18], [-2.234, 1.595, 28.187], [-7.377, 5.21, 28.19], [-4.823, 3.392, 28.187]]}}, {"contact_face": "(001)", "contact_strains_percent": [0.4, -5.4], "area_angstrom2": 83.7, "formula": "B53Si107W54", "electron_barrier_eV": 0.44, "hole_barrier_eV": 0.68, "interface_energy_J_per_m2": 1.41, "rough_electron_barriers_at_the_semiconductors_upper_and_lower_faces_from_the_field_in_its_middle_eV": [0.49, 0.38], "k_mesh": [4, 2, 1], "largest_force_eV_per_angstrom": 0.058, "relaxation_settled": true, "thickest_mixed_layer_angstrom": 0.0, "contact_atoms": 107, "contact_atoms_over_3.6_angstrom_from_the_semiconductors": 69, "structure_from_the_learned_potential": {"lattice_angstrom": [[3.846, 5.44, 0.0], [-11.539, 5.44, 0.0], [-2.639, 2.309, 38.469]], "species": ["W", "W", "W", "W", "W", "W", "W", "W", "W", "B", "B", "B", "B", "B", "B", "B", "B", "B", "B", "B", "B", "B", "B", "B", "B", "B", "B", "W", "W", "W", "W", "W", "W", "W", "W", "W", "Si", "Si", "Si", "Si", "Si", "Si", "Si", "Si", "Si", "Si", "Si", "Si", "Si", "Si", "Si", "Si", "Si", "Si", "Si", "Si", "Si", "Si", "Si", "Si", "Si", "Si", "Si", "Si", "Si", "Si", "Si", "Si", "Si", "Si", "Si", "Si", "Si", "Si", "Si", "Si", "Si", "Si", "Si", "Si", "Si", "Si", "Si", "Si", "Si", "Si", "Si", "Si", "Si", "Si", "Si", "Si", "Si", "Si", "Si", "Si", "Si", "Si", "Si", "Si", "Si", "Si", "Si", "Si", "Si", "Si", "Si", "Si", "Si", "Si", "Si", "Si", "Si", "Si", "Si", "Si", "Si", "Si", "Si", "Si", "Si", "Si", "Si", "Si", "Si", "Si", "Si", "Si", "Si", "Si", "Si", "Si", "Si", "Si", "Si", "Si", "Si", "Si", "Si", "Si", "Si", "Si", "Si", "W", "W", "W", "W", "W", "W", "W", "W", "W", "B", "B", "B", "B", "B", "B", "B", "B", "B", "B", "B", "B", "B", "B", "B", "B", "B", "W", "W", "W", "W", "W", "W", "W", "W", "W", "W", "W", "W", "W", "W", "W", "W", "W", "W", "B", "B", "B", "B", "B", "B", "B", "B", "B", "B", "B", "B", "B", "B", "B", "B", "B", "B", "W", "W", "W", "W", "W", "W", "W", "W", "W"], "cartesian_positions_angstrom": [[-4.776, 8.864, -16.228], [-2.22, 5.21, -16.205], [0.364, 1.639, -16.203], [-8.193, 6.467, -16.197], [-5.204, 5.828, -16.197], [-2.64, 2.239, -16.189], [0.784, 4.607, -16.19], [-5.616, 2.822, -16.177], [-7.78, 9.465, -16.172], [-0.508, 6.441, -15.476], [-3.482, 7.039, -15.476], [2.498, 5.844, -15.476], [-9.915, 5.25, -15.476], [-0.929, 3.423, -15.453], [-6.9, 4.624, -15.459], [-6.496, 7.667, -15.451], [-3.916, 4.018, -15.384], [-9.482, 8.271, -15.38], [-0.729, 4.917, -14.474], [-1.131, 1.928, -14.473], [-3.278, 8.538, -14.458], [-3.719, 5.531, -14.448], [-6.273, 9.19, -14.451], [-9.681, 6.758, -14.446], [-6.697, 6.146, -14.415], [-4.115, 2.516, -14.382], [2.256, 4.327, -14.377], [0.993, 6.14, -13.771], [-8.391, 4.926, -13.756], [-5.006, 7.368, -13.745], [-1.982, 6.717, -13.675], [-11.419, 5.567, -13.67], [-5.414, 4.274, -13.611], [-7.985, 8.008, -13.593], [0.534, 3.109, -13.542], [-2.398, 3.734, -13.545], [-3.81, 5.802, -12.258], [-9.59, 6.475, -12.256], [-0.526, 5.012, -12.108], [-1.343, 1.831, -12.106], [-2.005, 8.036, -11.504], [-7.685, 4.126, -11.487], [-7.568, 9.69, -11.499], [-5.788, 8.105, -11.474], [-3.743, 3.644, -11.386], [1.868, 3.194, -11.381], [-1.879, 1.366, -9.78], [-0.016, 5.466, -9.778], [-3.819, 5.406, -9.643], [-9.615, 6.857, -9.644], [-5.763, 6.763, -9.563], [-7.698, 5.466, -9.566], [-1.924, 6.8, -9.511], [-11.513, 5.471, -9.501], [-0.0, 4.108, -7.809], [-1.903, 2.712, -7.805], [-5.748, 8.14, -7.657], [-3.831, 4.057, -7.693], [1.925, 2.76, -7.693], [-7.708, 4.099, -7.657], [-5.782, 2.748, -7.641], [-7.663, 9.506, -7.642], [-5.759, 6.784, -5.748], [-1.914, 6.795, -5.755], [-9.622, 6.816, -5.778], [-1.918, 1.377, -5.82], [-7.701, 5.456, -5.748], [-3.832, 5.43, -5.774], [-11.539, 5.451, -5.752], [0.007, 5.432, -5.817], [-7.693, 4.08, -3.846], [-3.846, 4.08, -3.846], [-7.693, 9.519, -3.846], [0.0, 4.08, -3.846], [-5.77, 8.159, -3.846], [-5.77, 2.72, -3.846], [-9.616, 8.159, -3.846], [-1.923, 2.72, -3.846], [-5.77, 6.8, -1.923], [-1.923, 6.8, -1.923], [-9.616, 6.8, -1.923], [-1.923, 1.36, -1.923], [-7.693, 5.44, -1.923], [-3.846, 5.44, -1.923], [-11.539, 5.44, -1.923], [0.0, 5.44, -1.923], [-7.693, 4.08, 0.0], [-3.846, 4.08, 0.0], [-7.693, 9.519, 0.0], [0.0, 4.08, 0.0], [-5.77, 8.159, 0.0], [-5.77, 2.72, 0.0], [-9.616, 8.159, 0.0], [-1.923, 2.72, 0.0], [-5.77, 6.8, 1.923], [-1.923, 6.8, 1.923], [-9.616, 6.8, 1.923], [-1.923, 1.36, 1.923], [-7.693, 5.44, 1.923], [-3.846, 5.44, 1.923], [-11.539, 5.44, 1.923], [0.0, 5.44, 1.923], [-7.693, 4.08, 3.846], [-3.846, 4.08, 3.846], [-7.693, 9.519, 3.846], [0.0, 4.08, 3.846], [-5.77, 8.159, 3.846], [-5.77, 2.72, 3.846], [-9.616, 8.159, 3.846], [-1.923, 2.72, 3.846], [-5.765, 6.831, 5.82], [-1.959, 6.81, 5.803], [-9.589, 6.792, 5.743], [-1.934, 1.322, 5.731], [-7.67, 5.43, 5.815], [-3.869, 5.432, 5.763], [-11.521, 5.446, 5.765], [-0.037, 5.446, 5.745], [1.936, 2.78, 7.594], [-3.869, 3.999, 7.628], [-0.038, 4.028, 7.605], [-1.942, 2.652, 7.644], [-7.668, 9.556, 7.705], [-5.746, 8.2, 7.789], [-1.962, 8.135, 7.784], [-7.679, 4.131, 7.818], [-3.92, 5.382, 9.48], [-9.61, 6.893, 9.485], [-0.063, 5.327, 9.522], [-2.011, 1.262, 9.543], [-1.961, 6.672, 9.668], [-11.504, 5.507, 9.653], [-7.7, 5.578, 9.732], [-5.698, 6.874, 9.757], [-7.506, 9.188, 11.341], [-2.094, 2.637, 11.412], [-9.626, 8.156, 11.462], [-0.042, 4.066, 11.513], [-3.642, 4.36, 11.53], [-5.032, 7.456, 12.047], [-1.853, 7.024, 12.049], [-8.087, 5.105, 12.064], [0.215, 0.418, 12.321], [-6.127, 9.336, 13.491], [-3.979, 2.743, 13.516], [2.397, 4.438, 13.559], [-3.191, 8.72, 13.582], [-3.58, 5.773, 13.582], [-0.995, 2.153, 13.604], [-9.53, 6.895, 13.633], [-0.586, 5.182, 13.652], [-6.572, 6.309, 13.706], [-5.289, 4.509, 14.299], [1.186, 6.32, 14.314], [-7.842, 8.142, 14.326], [-2.274, 3.955, 14.345], [-1.85, 6.958, 14.385], [0.705, 3.285, 14.392], [-4.856, 7.544, 14.425], [-8.323, 5.111, 14.425], [-7.639, 9.692, 15.257], [-5.49, 3.022, 15.333], [-2.487, 2.408, 15.334], [0.504, 1.756, 15.343], [0.929, 4.824, 15.352], [-2.077, 5.447, 15.382], [-4.651, 9.054, 15.388], [-5.057, 6.027, 15.402], [-8.073, 6.628, 15.416], [-1.197, 0.575, 16.082], [-3.782, 4.213, 16.089], [-9.329, 8.448, 16.109], [-6.362, 7.868, 16.12], [-9.806, 5.405, 16.123], [-0.786, 3.618, 16.124], [-0.348, 6.66, 16.125], [-6.774, 4.803, 16.132], [-3.344, 7.258, 16.148], [0.491, 1.803, 17.936], [-7.638, 9.658, 17.95], [-8.064, 6.635, 17.939], [-2.493, 2.41, 17.94], [0.923, 4.83, 17.936], [-5.485, 3.015, 17.953], [-2.072, 5.435, 17.936], [-4.642, 9.055, 17.952], [-5.066, 6.032, 17.94], [-1.217, 0.597, 18.671], [-9.343, 8.45, 18.678], [-9.772, 5.428, 18.677], [-0.358, 6.642, 18.674], [-0.786, 3.62, 18.676], [-3.353, 7.244, 18.682], [-3.777, 4.221, 18.677], [-6.353, 7.845, 18.679], [-6.777, 4.823, 18.68], [-11.264, 5.734, 19.702], [-7.844, 8.149, 19.71], [-8.272, 5.127, 19.709], [1.136, 6.341, 19.702], [0.704, 3.317, 19.704], [-1.854, 6.942, 19.71], [-2.283, 3.924, 19.705], [-4.851, 7.542, 19.711], [-5.277, 4.525, 19.714], [-1.008, 2.11, 20.444], [2.412, 4.524, 20.44], [-9.555, 6.942, 20.44], [-3.992, 2.712, 20.45], [-0.571, 5.132, 20.436], [-6.986, 3.313, 20.452], [-3.566, 5.733, 20.438], [-6.13, 9.356, 20.448], [-6.566, 6.334, 20.438]]}, "structure_relaxed_in_r2scan": {"lattice_angstrom": [[3.846, 5.44, 0.0], [-11.539, 5.44, 0.0], [-2.62, 2.323, 38.455]], "species": ["W", "W", "W", "W", "W", "W", "W", "W", "W", "B", "B", "B", "B", "B", "B", "B", "B", "B", "B", "B", "B", "B", "B", "B", "B", "B", "B", "W", "W", "W", "W", "W", "W", "W", "W", "W", "Si", "Si", "Si", "Si", "Si", "Si", "Si", "Si", "Si", "Si", "Si", "Si", "Si", "Si", "Si", "Si", "Si", "Si", "Si", "Si", "Si", "Si", "Si", "Si", "Si", "Si", "Si", "Si", "Si", "Si", "Si", "Si", "Si", "Si", "Si", "Si", "Si", "Si", "Si", "Si", "Si", "Si", "Si", "Si", "Si", "Si", "Si", "Si", "Si", "Si", "Si", "Si", "Si", "Si", "Si", "Si", "Si", "Si", "Si", "Si", "Si", "Si", "Si", "Si", "Si", "Si", "Si", "Si", "Si", "Si", "Si", "Si", "Si", "Si", "Si", "Si", "Si", "Si", "Si", "Si", "Si", "Si", "Si", "Si", "Si", "Si", "Si", "Si", "Si", "Si", "Si", "Si", "Si", "Si", "Si", "Si", "Si", "Si", "Si", "Si", "Si", "Si", "Si", "Si", "Si", "Si", "Si", "W", "W", "W", "W", "W", "W", "W", "W", "W", "B", "B", "B", "B", "B", "B", "B", "B", "B", "B", "B", "B", "B", "B", "B", "B", "B", "W", "W", "W", "W", "W", "W", "W", "W", "W", "W", "W", "W", "W", "W", "W", "W", "W", "W", "B", "B", "B", "B", "B", "B", "B", "B", "B", "B", "B", "B", "B", "B", "B", "B", "B", "B", "W", "W", "W", "W", "W", "W", "W", "W", "W"], "cartesian_positions_angstrom": [[-4.783, 8.855, -16.249], [-2.228, 5.197, -16.218], [0.362, 1.633, -16.213], [-8.196, 6.452, -16.201], [-5.213, 5.822, -16.208], [-2.642, 2.228, -16.197], [0.774, 4.604, -16.196], [-5.62, 2.807, -16.198], [-7.788, 9.464, -16.196], [-0.52, 6.432, -15.497], [-3.487, 7.038, -15.49], [2.498, 5.839, -15.493], [-9.92, 5.233, -15.484], [-0.935, 3.416, -15.452], [-6.904, 4.615, -15.47], [-6.505, 7.657, -15.463], [-3.917, 4.012, -15.386], [-9.493, 8.261, -15.385], [-0.741, 4.918, -14.472], [-1.128, 1.912, -14.473], [-3.297, 8.54, -14.472], [-3.723, 5.537, -14.468], [-6.267, 9.171, -14.469], [-9.685, 6.736, -14.463], [-6.703, 6.135, -14.432], [-4.117, 2.511, -14.407], [2.248, 4.319, -14.407], [0.986, 6.136, -13.792], [-8.39, 4.911, -13.78], [-5.015, 7.36, -13.779], [-1.99, 6.744, -13.697], [-11.42, 5.529, -13.692], [-5.415, 4.277, -13.665], [-7.994, 7.994, -13.653], [0.533, 3.091, -13.558], [-2.41, 3.745, -13.557], [-3.844, 5.819, -12.258], [-9.561, 6.437, -12.252], [-0.504, 5.022, -12.105], [-1.375, 1.809, -12.103], [-2.011, 8.034, -11.505], [-7.676, 4.126, -11.475], [-7.572, 9.678, -11.502], [-5.777, 8.119, -11.476], [-3.718, 3.667, -11.35], [1.834, 3.153, -11.352], [-1.874, 1.358, -9.771], [-0.029, 5.466, -9.77], [-3.811, 5.406, -9.622], [-9.628, 6.851, -9.621], [-5.76, 6.776, -9.568], [-7.691, 5.466, -9.565], [-1.919, 6.832, -9.512], [-11.524, 5.431, -9.508], [-0.008, 4.108, -7.793], [-1.902, 2.706, -7.791], [-5.745, 8.138, -7.656], [-3.822, 4.064, -7.68], [1.913, 2.751, -7.68], [-7.71, 4.105, -7.654], [-5.783, 2.76, -7.633], [-7.666, 9.492, -7.634], [-5.757, 6.786, -5.749], [-1.913, 6.8, -5.753], [-9.626, 6.81, -5.768], [-1.919, 1.374, -5.816], [-7.7, 5.457, -5.747], [-3.83, 5.435, -5.765], [-11.542, 5.444, -5.751], [0.005, 5.432, -5.814], [-7.693, 4.08, -3.846], [-3.846, 4.08, -3.846], [-7.693, 9.519, -3.846], [0.0, 4.08, -3.846], [-5.77, 8.159, -3.846], [-5.77, 2.72, -3.846], [-9.616, 8.159, -3.846], [-1.923, 2.72, -3.846], [-5.77, 6.8, -1.923], [-1.923, 6.8, -1.923], [-9.616, 6.8, -1.923], [-1.923, 1.36, -1.923], [-7.693, 5.44, -1.923], [-3.846, 5.44, -1.923], [-11.539, 5.44, -1.923], [0.0, 5.44, -1.923], [-7.693, 4.08, 0.0], [-3.846, 4.08, 0.0], [-7.693, 9.519, 0.0], [0.0, 4.08, 0.0], [-5.77, 8.159, 0.0], [-5.77, 2.72, 0.0], [-9.616, 8.159, 0.0], [-1.923, 2.72, 0.0], [-5.77, 6.8, 1.923], [-1.923, 6.8, 1.923], [-9.616, 6.8, 1.923], [-1.923, 1.36, 1.923], [-7.693, 5.44, 1.923], [-3.846, 5.44, 1.923], [-11.539, 5.44, 1.923], [0.0, 5.44, 1.923], [-7.693, 4.08, 3.846], [-3.846, 4.08, 3.846], [-7.693, 9.519, 3.846], [0.0, 4.08, 3.846], [-5.77, 8.159, 3.846], [-5.77, 2.72, 3.846], [-9.616, 8.159, 3.846], [-1.923, 2.72, 3.846], [-5.774, 6.832, 5.821], [-1.97, 6.812, 5.804], [-9.595, 6.791, 5.742], [-1.946, 1.316, 5.731], [-7.678, 5.428, 5.815], [-3.878, 5.43, 5.763], [-11.529, 5.447, 5.763], [-0.053, 5.443, 5.744], [1.924, 2.778, 7.594], [-3.876, 3.99, 7.619], [-0.055, 4.012, 7.592], [-1.96, 2.633, 7.65], [-7.678, 9.562, 7.705], [-5.76, 8.202, 7.783], [-1.972, 8.135, 7.784], [-7.691, 4.133, 7.815], [-3.947, 5.372, 9.468], [-9.639, 6.923, 9.505], [-0.094, 5.294, 9.51], [-2.042, 1.242, 9.554], [-1.975, 6.666, 9.663], [-11.52, 5.496, 9.662], [-7.738, 5.575, 9.735], [-5.722, 6.88, 9.754], [-7.477, 9.173, 11.326], [-2.13, 2.62, 11.418], [-9.653, 8.183, 11.483], [-0.075, 4.081, 11.519], [-3.597, 4.392, 11.514], [-5.041, 7.443, 12.036], [-1.806, 6.988, 12.047], [-8.064, 5.122, 12.055], [0.221, 0.432, 12.312], [-6.108, 9.342, 13.508], [-3.966, 2.751, 13.544], [2.422, 4.456, 13.609], [-3.162, 8.713, 13.584], [-3.557, 5.758, 13.606], [-0.993, 2.169, 13.613], [-9.513, 6.914, 13.65], [-0.552, 5.182, 13.682], [-6.559, 6.304, 13.714], [-5.281, 4.512, 14.329], [1.212, 6.327, 14.335], [-7.821, 8.141, 14.325], [-2.255, 3.96, 14.338], [-1.832, 6.965, 14.39], [0.72, 3.299, 14.37], [-4.838, 7.545, 14.407], [-8.317, 5.116, 14.415], [-7.619, 9.715, 15.244], [-5.472, 3.025, 15.344], [-2.47, 2.413, 15.322], [0.515, 1.756, 15.338], [0.943, 4.83, 15.375], [-2.054, 5.45, 15.389], [-4.633, 9.055, 15.386], [-5.042, 6.035, 15.412], [-8.057, 6.643, 15.432], [-1.17, 0.586, 16.087], [-3.765, 4.224, 16.099], [-9.312, 8.458, 16.109], [-6.344, 7.882, 16.122], [-9.803, 5.416, 16.119], [-0.773, 3.616, 16.133], [-0.322, 6.669, 16.12], [-6.764, 4.814, 16.125], [-3.329, 7.269, 16.146], [0.509, 1.808, 17.923], [-7.627, 9.668, 17.932], [-8.052, 6.642, 17.919], [-2.474, 2.417, 17.926], [0.94, 4.835, 17.922], [-5.472, 3.017, 17.936], [-2.055, 5.441, 17.92], [-4.626, 9.062, 17.935], [-5.048, 6.038, 17.92], [-1.2, 0.604, 18.655], [-9.328, 8.454, 18.651], [-9.76, 5.438, 18.659], [-0.342, 6.648, 18.657], [-0.769, 3.623, 18.658], [-3.342, 7.253, 18.671], [-3.76, 4.229, 18.661], [-6.338, 7.857, 18.659], [-6.761, 4.829, 18.658], [-11.248, 5.74, 19.697], [-7.831, 8.155, 19.698], [-8.262, 5.13, 19.698], [1.153, 6.349, 19.697], [0.72, 3.319, 19.699], [-1.84, 6.943, 19.703], [-2.268, 3.929, 19.693], [-4.838, 7.548, 19.695], [-5.262, 4.532, 19.702], [-0.997, 2.117, 20.43], [2.427, 4.531, 20.42], [-9.539, 6.949, 20.426], [-3.978, 2.719, 20.428], [-0.55, 5.132, 20.414], [-6.97, 3.321, 20.432], [-3.553, 5.738, 20.428], [-6.115, 9.362, 20.428], [-6.555, 6.343, 20.415]]}}], "notes_on_the_results": {"notes": ["the search could add or remove atoms at the chemical potentials given, as if from a reservoir, and the interface energy includes what that gained; had the two crystals been their only source, with pure elements left over, the same cells would give 1.55 J/m², or less if those elements reacted in turn"]}, "run_times": ["structure search with the learned potential PET-MAD, 3 runs (198 to 214 atoms): 928 to 1,697 s each on 16 vCPUs (AMD EPYC).", "r²SCAN relaxation in our DFT code, 3 runs (198 to 214 atoms): 264 to 356 s each on 16 vCPUs (AMD EPYC).", "r²SCAN single point in our DFT code (212 atoms): 1,856 s on 16 vCPUs (AMD EPYC).", "r²SCAN single point in our DFT code, 2 runs (198 to 214 atoms): 153 to 282 s each on 16 vCPUs (Intel Xeon)."]}